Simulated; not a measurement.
{"formula": "Gd2OS2", "space_group": "P2_1/c", "property": "electric field gradients and quadrupole couplings", "method": {"name": "r²SCAN", "program": "dft", "known_error": "In our tests on 74 crystals, none a known magnet or with a U, 83 quadrupole couplings lay typically 10% from the measured ones, but small ones can be far off, and in four salts with nearly degenerate d orbitals Fe's Mössbauer splittings were mostly 1.6 to 3 times too large."}, "notes": ["The gradients are for atoms at rest. Vzz is the tensor's principal value of largest size. A coupling is the size of eQVzz/h, for the isotope's tabulated quadrupole moment Q (Stone, IAEA, INDC(NDS)-0833, 2021). A site's number counts its element's sites in the structure's order.", "Spin–orbit coupling is left out, which can move the gradients at and beside Gd. In our tests it moved some heavy elements' by next to nothing, and Bi's in Bi₂Se₃ by over half.", "The gradient at Gd1 and Gd2 is less sure than the known error says: in our tests on three metals, Gd's was 0.4 to 1.6 times the measured one.", "The gradients are those of the magnetic state, whose order, uneven filling of the orbitals or slight distortion can give a site a gradient or an asymmetry that the structure's symmetry forbids. Where it makes a site's atoms differ, the largest is given. An NQR line leaves out the hyperfine field of that order, which would split it.", "The remaining notes are on the crystal's structure and ground state.", "The gap in r²SCAN is typically 20 to 30% too narrow, by our tests.", "r²SCAN can choose the wrong magnetic order, or give one to a crystal that really has none."], "caution": "The crystal's structure or ground state is in some doubt; see the notes after the results.", "values": {"sites": {"Gd1": {"Vzz_1e21_V_per_m2": -24.2, "asymmetry": 0.37, "isotope": "155Gd", "quadrupole_coupling_size_MHz": 745, "highest_NQR_line_MHz": 381}, "Gd2": {"Vzz_1e21_V_per_m2": -15.7, "asymmetry": 0.31, "isotope": "155Gd", "quadrupole_coupling_size_MHz": 482, "highest_NQR_line_MHz": 245}, "O": {"Vzz_1e21_V_per_m2": -0.95, "asymmetry": 0.4, "Vzz_axis": "at 53° to its shortest bond (to Gd)", "isotope": "17O", "quadrupole_coupling_size_MHz": 0.591, "highest_NQR_line_MHz": 0.172}, "S1": {"Vzz_1e21_V_per_m2": 1.58, "asymmetry": 0.37, "isotope": "33S", "quadrupole_coupling_size_MHz": 2.65, "highest_NQR_line_MHz": 1.36}, "S2": {"Vzz_1e21_V_per_m2": -2.63, "asymmetry": 0.75, "isotope": "33S", "quadrupole_coupling_size_MHz": 4.41, "highest_NQR_line_MHz": 2.4}}}, "structure": {"cell": {"a": 8.356, "b": 6.999, "c": 6.928, "beta": 99.21}, "sites": [["Gd", "4e", 0.0777, 0.1406, 0.3178], ["Gd", "4e", 0.3619, 0.5545, 0.2492], ["O", "4e", 0.117, 0.0871, 0.6492], ["S", "4e", 0.1784, 0.6384, 0.5704], ["S", "4e", 0.4227, 0.2237, 0.47]], "relaxed_in": "r²SCAN", "starting_structure": "a measured one from the Crystallography Open Database"}, "ground_state": {"method": "r²SCAN", "program": "dft", "energy_above_hull_meV_per_atom": 4, "magnetic_order": "antiferromagnetic", "kind_of_order_is_decided_in_this_method": false}, "notes_on_the_results": {"notes": ["By Löwdin's projections, O's p orbital along the axis of Vzz holds 1.66 electrons, and the two across it 1.65 each on average. These counts move charge from anions to cations, so they compare only between sites with like neighbours, and to about 0.03 electron. In our tests an imbalance of under 0.2 electron followed the gradient poorly.", "The remaining notes are on the crystal's structure and ground state.", "The magnetic order is undecided, since the lowest states are too close to rank with confidence."]}, "run_times": {"this_property": ["r²SCAN single point with electric field gradients (40 atoms, 56 k-points, spin-polarised): 1.9 min on 16 vCPUs (AMD EPYC).", "r²SCAN single point (40 atoms, 56 k-points, spin-polarised): 2.2 min on 16 vCPUs (AMD EPYC).", "Together these used 65 vCPU-minutes."]}}